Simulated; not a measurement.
{"formula": "Lu2Ti2O7", "space_group": "P2_1", "property": "refractive index and optical absorption", "method": {"name": "r²SCAN by independent particles, moved to HSE06's gap, without excitons, local fields, phonons or spin–orbit coupling", "program": "dft", "known_error": "In our tests on 54 crystals with direct gaps over 1.2 eV, it missed the refractive index measured below the gap by 3% on average, while Abbe numbers were about a quarter too high, and absorption near the edge was often only half the measured."}, "notes": ["r²SCAN puts lutetium's filled 4f level too high, so it may form the valence top here or mix into it, where a real crystal's doesn't.", "The onsets share the error of HSE06's gap. In our tests on 35 oxides of early transition metals to which it gave over 4 eV, HSE06's gap was always wider than the measured one, mostly an edge of absorption, by 1.0 eV on average.", "The remaining notes are on the crystal's structure and ground state.", "In a wide-gap oxide of Ti, V, Nb, Ta, Mo or W, the gap in r²SCAN is typically 0 to 15% below the measured edge of absorption, by our tests."], "caution": "Some of these results are doubtful; see the notes after them.", "values": {"refractive_index_at_long_wavelengths": 2.17, "electronic_permittivity": 4.7, "refractive_index_at_589_nm": 2.22, "refractive_index_at_589_nm_by_polarisation": {"along c": 2.19, "perpendicular to the bc plane": 2.22, "along b": 2.26}, "birefringence_at_long_wavelengths": 0.063, "birefringence_at_589_nm": 0.068, "abbe_number": 29, "onset_of_direct_absorption_at_1_per_μm_eV": 4.83, "onset_above_band_gap_eV": 0.11, "onset_of_direct_absorption_at_10_per_μm_eV": 5.07, "direct_absorption_at_589_nm_per_μm": 0, "efficiency_of_an_ideal_solar_cell_0.5_μm_thick_by_direct_absorption_percent": 0.0}, "structure": {"cell": {"a": 7.392, "b": 5.227, "c": 13.035, "beta": 98.32}, "sites": [["Lu", "2a", 0.14, 0, 0.0604], ["Lu", "2a", 0.2359, 0.582, 0.4285], ["Lu", "2a", 0.2862, 0.1123, 0.636], ["Lu", "2a", 0.3568, 0.5786, 0.8876], ["Ti", "2a", 0.0293, 0.5888, 0.6227], ["Ti", "2a", 0.0708, 0.0749, 0.821], ["Ti", "2a", 0.4087, 0.5637, 0.1715], ["Ti", "2a", 0.4681, 0.0887, 0.3721], ["O", "2a", 0.0032, 0.9277, 0.6781], ["O", "2a", 0.0645, 0.3115, 0.5257], ["O", "2a", 0.0718, 0.7919, 0.9088], ["O", "2a", 0.1311, 0.4041, 0.7338], ["O", "2a", 0.1455, 0.2918, 0.932], ["O", "2a", 0.171, 0.6936, 0.1805], ["O", "2a", 0.221, 0.9949, 0.3815], ["O", "2a", 0.2725, 0.7125, 0.5907], ["O", "2a", 0.3263, 0.9697, 0.8038], ["O", "2a", 0.3618, 0.2553, 0.1189], ["O", "2a", 0.4153, 0.7675, 0.0505], ["O", "2a", 0.4177, 0.4299, 0.3234], ["O", "2a", 0.4501, 0.3154, 0.5282], ["O", "2a", 0.4834, 0.4018, 0.7377]], "relaxed_in": "r²SCAN", "starting_structure": "a guess, made by putting other elements into another crystal's structure, and relaxing or resizing it with learned potentials"}, "ground_state": {"method": "r²SCAN", "program": "dft", "energy_above_hull_meV_per_atom": 0, "magnetic_order": "none"}, "notes_on_the_results": {"notes": ["Every transition is moved up by 1.27 eV, which makes the least direct gap 4.72 eV, as in HSE06. That is also its band gap.", "The transition across r²SCAN's least direct gap, at Γ, is weak: its Kane energy 2|p|²/m is 0.02 eV, as a mean over polarisations. The first transition at that point whose mean Kane energy is 1 eV or more lies 0.89 eV higher.", "Some polarisation reaches 1 per μm at 4.81 eV, and at 4.92 eV all of them do, a spread of 0.12 eV. The first polarisation lies along b and the last perpendicular to the ab plane, 90° apart.", "Up to 12 eV, the mean ε₂, smoothed by 0.1 eV, has peaks of 6.0 at 6.2 eV and 5.2 at 10.3 eV.", "Spin–orbit coupling, which is left out, narrows the band gap by 0.07 eV, and may move the onsets by as much."]}, "run_times": {"this_property": ["HSE06 single point with band energies (44 atoms, 12 k-points, bands at 6 k-points): 74 s on 16 vCPUs (AMD EPYC).", "r²SCAN single point with independent-particle optics (44 atoms, 36 k-points, 18-point k-mesh for the optics, 427 bands, k·p interpolation between the k-points): 2.1 min on 16 vCPUs (AMD EPYC).", "r²SCAN single point with independent-particle optics (44 atoms, 36 k-points, 1 k-point for the optics, 144 empty bands): 68 s on 16 vCPUs (AMD EPYC).", "Together these used 71 vCPU-minutes."]}}